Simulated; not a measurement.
{"material": "amorphous SiO₂/largely crystalline HfO₂ with an oxide layer of Ge", "family": "dipole layers between amorphous silica and largely crystalline hafnia", "design": {"dopant": "Ge", "codopant": null, "share": 50}, "added_cations_1e14_per_cm2": {"Ge": 7.26}, "method": "Learned potentials made this structure. NEP89 quenched the two films, and PET-MAD relaxed them, and then, with every mass set to 25 u, melted the middle of the stack at 5000 K, held it at 3200 K for 4.5 ps, cooled it to 1400 K in 9 ps and then to 100 K, and relaxed it. r²SCAN at 500 eV (PAW, Γ point, dipole correction) then relaxed it for up to 12 steps, towards 0.12 eV/Å. Atoms tagged 0 stayed where the potentials put them, and those tagged 2 moved as one body. The undoped stacks' and crystalline oxides' values were calculated beforehand in the DFT code, with the same PAW files. A threshold shift is the vacuum step of a blank, which is the same stack with a layer of HfO₂, less this stack's.", "check_against_measurements": "This method missed its check: for six elements, differences between mean shifts were 0.32 V off, where 0.25 was allowed and predicting no change gives 0.44. That supports a large change's direction, and not its size. The other quantities are unchecked. No measured shift was compared for Ge.", "limits": "There is no silicon channel, gate metal or fixed charge, and the layer was put at the interface by hand. The potentials have no explicit long-range electrostatics. PET-MAD's energies favour large dipoles more than r²SCAN's do, so it probably exaggerates differences between layers. The slab's free faces can set its gap. The melt's height is fixed by an assumed volume for each oxide, which the added thickness mostly repeats.", "note": "This is one small glass. Its step scatters from glass to glass by 0.6 to 1.2 V, depending on the layer, so only the mean of many is a prediction. A state's shares are as the DFT code divides it among the atoms, and another division would give other shares.", "zero_of_the_shifts": "The blank only adds HfO₂ to HfO₂, which should shift nothing, yet its vacuum step lies 0.26 ± 0.05 V from that of the stack with no layer, for an unknown cause. So the zero of these shifts is unsure by about that much, and those from the blank were mostly more negative than the measured ones.", "threshold_shift_of_all_cells_V": {"mean": 0.011, "standard_error": 0.078, "cells": 122, "mean_from_the_stack_with_no_layer": 0.277}, "r2SCAN": {"vacuum_step_hafnia_less_silica_eV": -1.433, "slab_gap_eV": 3.631, "highest_filled_state_shares": {"O": 0.95, "Si": 0.0, "Hf": 0.04, "Ge": 0.01}, "lowest_empty_state_shares": {"O": 0.52, "Si": 0.01, "Hf": 0.1, "Ge": 0.37}, "threshold_shift_V": -0.269, "largest_force_left_eV_per_angstrom": 0.109, "dopants": {"Ge": {"effective_coordination_number": 4.15, "oxygen_bond_angstrom": 1.783, "share_of_its_oxygens_on_Si": 0.3, "share_of_its_oxygens_on_Hf": 0.56}}, "Si_O_Si_bridges": 44, "oxygens_on_one_Si": 8, "O_O_bonds": 0}, "structure_from_the_learned_potentials": {"cell_angstrom": [10.5, 10.5, 29.0], "elements": "O O O O O Si Si Si Si O Si Si O O O O O O O O Si Si O O Si Si O O O O Si O O Si Si O O Si O O Si Si Si Si O Si O O O O O O Si Si O O O Si O O O O O Si O O O O O Si O O Hf O Hf Hf Hf Hf O O O O O O O O O O O Hf O O O O O O O O O O O O O O Hf Hf Hf O O O O O Hf Hf Hf O O O O O Hf Hf Hf Hf Hf Hf O Hf O Hf Hf O O O O O Hf Hf O O Hf O O O Ge O O O O O O O Ge Ge Ge O Ge O O O O O O Ge O O Ge Ge", "tags": "011010011110010011100101011000111100001111111011100001110000000000111001221111211121211221222121121212211212212121211212122122221122111121222112111111111111111111111111", "positions_angstrom": [[1.5, 6.109, 8.603], [1.52, 9.801, 16.302], [0.1, 9.539, 11.922], [9.453, 1.032, 5.276], [8.191, 8.545, 11.347], [4.208, 8.184, 6.281], [9.647, 2.476, 6.071], [1.466, 9.153, 12.72], [9.556, 9.278, 10.702], [3.848, 9.567, 10.536], [7.213, 3.916, 9.44], [3.072, 6.487, 8.469], [7.533, 4.379, 7.972], [9.804, 3.983, 12.323], [8.498, 3.562, 5.657], [2.8, 2.696, 7.595], [2.314, 1.629, 9.932], [0.725, 3.71, 10.089], [5.247, 7.821, 11.837], [9.347, 2.106, 7.634], [7.524, 4.675, 6.386], [9.958, 4.474, 10.742], [7.769, 8.031, 7.715], [2.44, 3.542, 11.955], [6.704, 9.218, 7.744], [0.134, 6.922, 8.998], [7.107, 5.967, 12.391], [3.265, 4.152, 5.511], [8.193, 6.123, 6.001], [9.105, 8.671, 5.475], [1.546, 2.62, 10.965], [6.528, 3.248, 12.124], [9.178, 0.118, 9.775], [6.927, 1.917, 11.256], [9.963, 10.041, 5.787], [0.976, 9.902, 5.268], [5.645, 8.907, 6.559], [2.952, 1.328, 8.46], [5.916, 0.633, 11.132], [3.039, 4.654, 14.423], [6.098, 4.796, 11.821], [3.812, 8.038, 11.084], [9.671, 2.339, 12.628], [3.545, 3.843, 13.102], [9.97, 5.988, 10.172], [2.338, 2.895, 6.038], [8.361, 1.588, 11.963], [3.622, 6.87, 9.964], [6.15, 4.896, 10.181], [3.351, 7.867, 7.634], [0.69, 3.065, 5.906], [9.98, 10.101, 7.409], [4.397, 5.188, 6.149], [5.101, 10.37, 9.921], [5.999, 9.223, 9.203], [4.623, 4.887, 12.462], [5.934, 4.643, 5.946], [2.359, 10.478, 5.883], [3.961, 5.355, 7.717], [3.424, 9.337, 5.461], [2.252, 0.192, 7.515], [2.692, 1.472, 5.288], [4.458, 0.77, 8.723], [8.807, 7.499, 6.608], [10.143, 7.243, 7.471], [4.354, 6.725, 5.534], [10.471, 8.355, 9.716], [8.613, 3.882, 10.173], [6.816, 2.36, 9.665], [9.003, 0.622, 8.191], [7.481, 0.161, 7.761], [2.46, 8.069, 11.993], [4.001, 4.983, 23.303], [5.151, 3.232, 23.728], [8.164, 8.429, 19.6], [0.309, 10.165, 18.253], [7.818, 8.56, 16.161], [8.097, 1.572, 19.597], [10.401, 3.242, 23.732], [9.329, 10.327, 19.562], [8.19, 3.313, 15.891], [1.536, 2.981, 19.983], [2.709, 3.24, 23.679], [1.548, 5.034, 18.484], [5.471, 4.984, 21.914], [7.053, 5.155, 17.768], [9.377, 8.479, 17.716], [5.47, 8.485, 21.912], [10.397, 10.241, 23.727], [2.962, 8.668, 19.613], [7.955, 10.239, 23.678], [7.997, 8.489, 21.72], [5.472, 1.487, 21.909], [3.954, 5.326, 17.185], [2.706, 10.237, 23.675], [9.754, 1.977, 14.205], [3.766, 9.299, 17.639], [2.75, 1.492, 21.72], [4.08, 3.424, 19.68], [2.748, 8.491, 21.715], [4.173, 2.354, 13.339], [5.148, 10.236, 23.725], [5.146, 6.734, 23.727], [6.875, 6.644, 20.011], [5.659, 10.339, 18.282], [1.336, 10.242, 22.202], [3.182, 1.642, 19.663], [7.999, 4.988, 21.722], [10.397, 6.738, 23.728], [3.588, 8.233, 14.924], [7.954, 6.742, 23.678], [9.4, 6.691, 19.729], [6.589, 3.236, 22.202], [5.546, 6.543, 17.763], [1.339, 3.242, 22.204], [4.208, 10.281, 19.928], [1.681, 6.806, 20.132], [8.001, 1.491, 21.721], [6.851, 10.148, 20.059], [7.958, 3.239, 23.679], [3.139, 5.133, 19.657], [3.998, 8.485, 23.3], [9.249, 8.489, 23.306], [8.115, 4.904, 19.625], [6.585, 6.736, 22.203], [9.252, 4.988, 23.306], [2.704, 6.741, 23.671], [4.004, 1.485, 23.303], [1.363, 8.434, 18.337], [0.572, 3.198, 18.175], [6.587, 10.237, 22.202], [0.22, 8.491, 21.916], [1.799, 1.247, 18.025], [6.949, 3.289, 20.118], [6.795, 8.378, 18.086], [1.614, 6.636, 16.264], [9.252, 1.491, 23.307], [0.402, 6.696, 18.419], [0.222, 1.494, 21.916], [2.75, 4.986, 21.718], [1.334, 6.74, 22.199], [4.272, 1.3, 17.872], [4.992, 10.136, 13.683], [0.22, 4.99, 21.914], [2.578, 4.993, 16.083], [4.179, 6.91, 19.289], [3.296, 1.156, 15.456], [0.942, 8.382, 14.075], [2.269, 0.035, 13.043], [7.056, 1.228, 18.009], [9.681, 4.966, 17.697], [1.514, 3.672, 16.424], [1.947, 8.241, 15.492], [3.012, 0.325, 16.926], [8.99, 1.642, 15.757], [5.822, 7.342, 16.008], [6.936, 7.738, 12.335], [8.598, 10.415, 15.716], [6.899, 8.385, 14.008], [6.055, 9.823, 16.177], [8.452, 6.546, 15.788], [9.947, 1.58, 17.268], [9.375, 3.173, 19.423], [5.261, 8.841, 14.905], [0.485, 1.773, 11.85], [1.546, 10.236, 20.026], [8.367, 4.961, 16.482], [3.673, 0.748, 13.813]]}, "structure_after_r2SCAN": {"cell_angstrom": [10.5, 10.5, 29.0], "elements": "O O O O O Si Si Si Si O Si Si O O O O O O O O Si Si O O Si Si O O O O Si O O Si Si O O Si O O Si Si Si Si O Si O O O O O O Si Si O O O Si O O O O O Si O O O O O Si O O Hf O Hf Hf Hf Hf O O O O O O O O O O O Hf O O O O O O O O O O O O O O Hf Hf Hf O O O O O Hf Hf Hf O O O O O Hf Hf Hf Hf Hf Hf O Hf O Hf Hf O O O O O Hf Hf O O Hf O O O Ge O O O O O O O Ge Ge Ge O Ge O O O O O O Ge O O Ge Ge", "tags": "011010011110010011100101011000111100001111111011100001110000000000111001221111211121211221222121121212211212212121211212122122221122111121222112111111111111111111111111", "positions_angstrom": [[1.5, 6.109, 8.603], [1.501, 9.682, 16.047], [-0.08, 9.492, 11.909], [9.453, 1.032, 5.276], [8.084, 8.466, 11.168], [4.208, 8.184, 6.281], [9.647, 2.476, 6.071], [1.309, 9.05, 12.617], [9.466, 9.243, 10.629], [3.816, 9.564, 10.519], [7.121, 3.932, 9.416], [3.072, 6.487, 8.469], [7.533, 4.379, 7.972], [9.806, 3.922, 12.305], [8.498, 3.562, 5.657], [2.8, 2.696, 7.595], [2.26, 1.62, 9.89], [0.375, 3.52, 9.93], [5.117, 7.801, 11.859], [9.347, 2.106, 7.634], [7.524, 4.675, 6.386], [9.848, 4.486, 10.746], [7.769, 8.031, 7.715], [2.253, 3.716, 11.665], [6.704, 9.218, 7.744], [0.144, 6.92, 8.999], [6.973, 5.907, 12.195], [3.265, 4.152, 5.511], [8.193, 6.123, 6.001], [9.105, 8.671, 5.475], [1.399, 2.619, 10.821], [6.415, 3.194, 12.06], [9.141, 0.123, 9.766], [6.932, 1.894, 11.22], [9.963, 10.041, 5.787], [0.976, 9.902, 5.268], [5.645, 8.907, 6.559], [2.952, 1.328, 8.46], [5.924, 0.619, 11.074], [2.872, 4.57, 14.195], [5.953, 4.721, 11.692], [3.723, 8.029, 11.043], [9.691, 2.282, 12.598], [3.358, 3.809, 12.853], [10.1, 6.002, 10.243], [2.338, 2.895, 6.038], [8.347, 1.592, 11.953], [3.641, 6.844, 9.943], [5.864, 4.734, 10.05], [3.351, 7.867, 7.634], [0.69, 3.065, 5.906], [9.98, 10.101, 7.409], [4.397, 5.188, 6.149], [5.084, 10.343, 9.903], [5.974, 9.191, 9.191], [4.5, 4.843, 12.344], [5.934, 4.643, 5.946], [2.359, 10.478, 5.883], [3.961, 5.355, 7.717], [3.424, 9.337, 5.461], [2.252, 0.192, 7.515], [2.692, 1.472, 5.288], [4.458, 0.77, 8.723], [8.807, 7.499, 6.608], [10.143, 7.243, 7.471], [4.354, 6.725, 5.534], [10.442, 8.37, 9.668], [8.335, 4.295, 10.354], [6.996, 2.332, 9.63], [9.003, 0.622, 8.191], [7.481, 0.161, 7.761], [2.298, 8.017, 11.822], [4.022, 4.803, 22.991], [5.172, 3.052, 23.416], [8.158, 8.254, 19.291], [0.309, 9.988, 17.989], [7.77, 8.396, 15.878], [8.132, 1.396, 19.281], [10.422, 3.062, 23.42], [9.332, 10.126, 19.295], [8.093, 3.129, 15.668], [1.572, 2.838, 19.7], [2.73, 3.06, 23.366], [1.487, 4.855, 18.204], [5.492, 4.803, 21.602], [6.989, 4.985, 17.473], [9.359, 8.289, 17.437], [5.491, 8.305, 21.599], [10.418, 10.061, 23.415], [2.967, 8.496, 19.307], [7.977, 10.059, 23.365], [8.019, 8.309, 21.408], [5.493, 1.306, 21.597], [3.862, 5.151, 16.964], [2.727, 10.056, 23.362], [9.81, 1.851, 14.145], [3.726, 9.173, 17.34], [2.771, 1.312, 21.407], [4.1, 3.272, 19.39], [2.769, 8.31, 21.403], [3.882, 2.266, 12.959], [5.169, 10.055, 23.412], [5.167, 6.553, 23.414], [6.856, 6.464, 19.701], [5.66, 10.187, 17.984], [1.357, 10.061, 21.889], [3.214, 1.497, 19.377], [8.02, 4.807, 21.41], [10.418, 6.558, 23.416], [3.506, 8.102, 14.627], [7.975, 6.562, 23.365], [9.379, 6.524, 19.462], [6.611, 3.056, 21.89], [5.512, 6.388, 17.483], [1.361, 3.062, 21.891], [4.214, 10.109, 19.637], [1.684, 6.633, 19.822], [8.022, 1.311, 21.409], [6.857, 9.985, 19.745], [7.979, 3.059, 23.367], [3.116, 4.958, 19.328], [4.02, 8.304, 22.988], [9.27, 8.308, 22.993], [8.093, 4.73, 19.314], [6.607, 6.555, 21.891], [9.273, 4.808, 22.994], [2.726, 6.56, 23.358], [4.025, 1.305, 22.991], [1.349, 8.256, 18.046], [0.554, 3.015, 17.918], [6.608, 10.057, 21.89], [0.242, 8.31, 21.603], [1.784, 1.116, 17.759], [6.961, 3.096, 19.799], [6.765, 8.196, 17.792], [1.558, 6.488, 16.044], [9.274, 1.31, 22.994], [0.362, 6.534, 18.142], [0.243, 1.314, 21.603], [2.771, 4.805, 21.405], [1.356, 6.559, 21.887], [4.281, 1.156, 17.596], [4.899, 10.095, 13.52], [0.241, 4.809, 21.601], [2.474, 4.85, 15.866], [4.166, 6.757, 19.003], [3.226, 1.142, 15.23], [0.813, 8.202, 13.93], [2.122, -0.1, 12.969], [7.079, 1.056, 17.694], [9.599, 4.812, 17.423], [1.405, 3.519, 16.148], [1.901, 8.097, 15.283], [2.986, 0.221, 16.655], [8.902, 1.469, 15.6], [5.708, 7.201, 15.726], [6.847, 7.663, 12.156], [8.562, 10.246, 15.488], [6.858, 8.326, 13.809], [6.009, 9.68, 15.929], [8.358, 6.378, 15.492], [9.867, 1.395, 17.107], [9.391, 3.028, 19.177], [5.176, 8.724, 14.665], [0.496, 1.719, 11.816], [1.553, 10.064, 19.721], [8.297, 4.797, 16.199], [3.546, 0.674, 13.595]]}, "run_times": ["melt and quench of 2 cells with the learned potential PET-MAD, 64 runs (168 atoms): 2,081 to 5,471 s each on 4 vCPUs (AMD EPYC, Intel Xeon).", "r²SCAN relaxation, 127 runs (168 atoms): 105 to 749 s each on 16 vCPUs (AMD EPYC, Intel Xeon).", "HSE06 single point, 4 runs (168 atoms): 431 to 1,491 s each on 16 vCPUs (AMD EPYC, Intel Xeon)."]}